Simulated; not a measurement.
{"fragment": "CH3CHC", "formula": "C3H4", "face": "ZrSi₂(021)", "about": "Part of a network of reactions for the thermal atomic layer deposition of ZrSi2 on itself. The slab was cut from the crystal at rev-vdW-DF2's lattice (a = 3.698, b = 14.789, c = 3.674 Å), and is 8.9 Å thick, with its lowest 56% of atoms held and Si outermost. In rev-vdW-DF2 it had the lowest surface energy, by only 2.8%, of 36 endings of 9 low-index faces that aren't polar, each in its smallest cell, at chemical potentials midway between those of the film's equilibria with its two neighbouring solids. In rev-vdW-DF2's tests of this slab with Cl, CO and an adatom, a finer k-mesh than the energies' moved an energy of adsorption by up to 0.02 eV (1.3%), a wider cell (where the site was the same) by 0.03 eV (2.3%), and more held layers by 0.10 eV (7.1%), where the percentages are of those energies' mean size. By rev-vdW-DF2's static energies this ending would take up more Si even at the film's Si-poor limit, so a lone fragment here binds to a face that would probably be partly covered.", "method": "Plane-wave PAW DFT. rev-vdW-DF2 made the structures and vibrations, from starts that learned potentials proposed, and r²SCAN+rVV10, optB88-vdW and RPBE are single points on those structures. optB88-vdW is close kin to rev-vdW-DF2, so their agreement shows little, and RPBE has no dispersion, so it binds large fragments too weakly. A star marks what is adsorbed. Each fragment is alone in its cell on a clean face, where a film that grows is crowded and rough. Energies are electronic, with no zero-point energy unless they say so. The slab is Zr18Si36, with its lowest 30 atoms held, in a cell of 0.92 nm² by 25 Å, with a dipole correction. Its k-mesh is 2×2 shifted for structures and 3×3 for energies, which are extrapolated from a Gaussian smearing of 0.2 eV. Each energy had a search for lower electronic states. rev-vdW-DF2's also tested for a magnet, and the other methods have spin only where it found one. Free molecules and solids were relaxed in rev-vdW-DF2 too, in cells and meshes of their own, and each method has one cutoff for them and the slab. Atoms count as bonded within 1.22 times the sum of their covalent radii plus 0.1 Å, and hollows of different stacking aren't told apart. Wavenumbers are with the slab held still, so by the reduced mass the stretch of a bond to one of its atoms is too low, by up to about half where that atom is much the lighter.", "search": "The learned potential PET-MAD relaxed 112 starts, which were made by docking it at random sites. It then tried 64 changes to the lowest. Another learned potential relaxed 144 more starts. DFT relaxed 5 of the proposed structures.", "known_errors": ["Against 9 binding energies of H, O and small molecules on Ru, Rh and Ir, derived from measurements, the mean absolute error was 0.33 eV (29% of the mean size) in rev-vdW-DF2, 0.49 (43%) in r²SCAN+rVV10, 0.33 (29%) in optB88-vdW and 0.29 (25%) in RPBE. In rev-vdW-DF2, all of them were too strong. RPBE's error is mostly that of NH₃ and two alkanes, which it binds too weakly or not at all. In rev-vdW-DF2, 7 differences between them of over 0.2 eV (0.61 on average) were 25% off, and 100% had the right sign. So rev-vdW-DF2 missed our pass mark (0.2 eV and 25%, with differences under 50% off and 85% right in sign). Trends between faces are barely tested. No measured case had a halogen, a precursor or a large ligand, or was on Mo or a compound.", "A random 75 early fragments were searched again, about three times as hard and from another seed. In rev-vdW-DF2 that found a state over 0.1 eV lower (3% of a mean formation energy) in 6 of them, by at most 0.8 eV. The larger ones among them had had about 50 to 65 starts on PET-MAD, where later ones have 112."], "formation_energy_eV": {"reaction": "3 CH4(g) → CH3CHC* + 4 H2(g)", "rev-vdW-DF2": 2.61, "r²SCAN+rVV10": 3.01, "optB88-vdW": 2.57, "RPBE": 3.6, "range": "1.03 eV, 35% of their mean size (0.44 eV without RPBE)", "signs": "agree"}, "in_rev-vdW-DF2": {"bonded": "C to 1 Si and 2 Zr; C to 1 Zr", "bonds_to_the_slab_Å": {"C1–Si(s)": [1.85], "C1–Zr(s)": [2.32, 2.43], "C2–Zr(s)": [2.79]}, "own_bonds_Å": {"C1–C2": 1.37, "C2–H3": 1.1, "C2–C4": 1.5, "C4–H5": 1.1, "C4–H6": 1.1, "C4–H7": 1.1}, "bader_charge_e": -1.26, "bader_charges_e": {"C1": -1.27, "C2": -0.08, "H3": 0.03, "C4": 0.02, "H5": 0.01, "H6": 0.02, "H7": 0.02}, "work_function_eV": {"clean": 4.95, "with_it": 4.46}, "d_band_centre_of_the_bonded_atoms_when_clean_eV": 1.31, "largest_move_of_a_slab_atom_Å": 0.25, "wavenumbers_cm-1": "88 108 191 224 260 416 451 547 787 903 995 1064 1260 1341 1404 1417 1471 2915 2966 2978 3022", "poses_and_their_eV_above_it_on_the_structures_mesh": [["C to 1 Si and 2 Zr; C to 1 Zr", 0.0], ["C to 2 Si and 2 Zr; C to 1 Si", 0.08], ["C to 1 Si and 2 Zr; C to 1 Zr", 0.14], ["C to 2 Si and 2 Zr; C to 1 Si", 0.18], ["C to 1 Si and 1 Zr", 0.49]], "structure_Å": "C1 0.00 0.00 0.52; C2 0.29 -0.97 1.44; H3 1.34 -1.30 1.53; C4 -0.60 -1.45 2.56; H5 -1.64 -1.14 2.42; H6 -0.24 -1.03 3.51; H7 -0.56 -2.55 2.66; Zr(s) -0.82 -1.69 -1.02; Zr(s) 1.16 1.29 -1.03; Si(s) -1.55 0.92 0.09"}, "run_times": ["a search for a fragment's poses with the learned potential PET-MAD (61 atoms): 414 s on 16 vCPUs (AMD EPYC).", "relaxations with a learned potential, and not DFT (61 atoms): 12 s on one shared H100.", "rev-vdW-DF2 relaxation of a slab, 6 runs (54 to 61 atoms): 18 to 94 s each on 16 vCPUs (AMD EPYC, Intel Xeon).", "rev-vdW-DF2 single point on a slab, with a search for lower electronic states, 4 runs (54 to 61 atoms): 11 to 240 s each on 16 vCPUs (AMD EPYC, Intel Xeon).", "r²SCAN+rVV10 single point on a slab, with a search for lower electronic states, 2 runs (54 to 61 atoms): 105 to 141 s each on 16 vCPUs (Intel Xeon).", "optB88-vdW single point on a slab, with a search for lower electronic states, 2 runs (54 to 61 atoms): 46 to 50 s each on 16 vCPUs (Intel Xeon).", "RPBE single point on a slab, with a search for lower electronic states, 2 runs (54 to 61 atoms): 16 to 19 s each on 16 vCPUs (AMD EPYC, Intel Xeon).", "rev-vdW-DF2 force constants of an adsorbate by finite differences in the DFT code, 2 runs (61 atoms): 198 to 207 s each on 16 vCPUs (AMD EPYC)."]}